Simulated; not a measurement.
{"formula": "ZrNiSn", "space_group": "F-43m", "property": "the band gap in LAK, TASK, mTASK or HLE17, semilocal stand-ins for a hybrid", "method": {"name": "a meta-GGA made for gaps, starting from the crystal as relaxed in r²SCAN", "program": "VASP 6.6.1", "settings": {"functional": "LAK"}, "run_in": "LAK", "in_general": "Each meta-GGA is self-consistent on the ground state's structure and magnetic order, without spin–orbit coupling. In our tests against measured gaps, mean errors for s–p semiconductors and wide-gap insulators were: TASK +0.1 and −0.5 eV, mTASK +0.4 and +0.5, LAK −0.2 and −2.4, HLE17 −0.3 and −1.7, and r²SCAN −0.6 and −2.5. All were low for oxides with empty d shells, and TASK averaged −0.7 in oxides and fluorides. VASP gives the levels, and our own scripts find the band edges. Any check in GPAW calls Libxc through a wrapper of our own for LAK and HLE17, and makes some of its PAW files afresh."}, "structure": {"cell": {"a": 6.114}, "sites": [["Zr", "4a", 0, 0, 0], ["Ni", "4c", 0.25, 0.25, 0.25], ["Sn", "4b", 0.5, 0.5, 0.5]], "relaxed_in": "r²SCAN", "starting_structure": "a calculated one from the Materials Project"}, "values": {"band_gap_in_LAK_in_eV": 0.72, "excess_of_the_least_direct_gap_over_the_band_gap_in_LAK_in_eV": 0.61}, "notes_on_the_results": {"notes": ["Band gap in LAK, by VASP, on the structure that r²SCAN gave: 0.72 eV, indirect, from Γ to X. The least direct gap is 1.33 eV, at X.", "Band gap in r²SCAN itself, by our DFT code in the ground state: 0.61 eV, indirect, from Γ to X."]}, "run_times": {"this_calculation": ["VASP, LAK ground state and band-edge search (3 atoms, 7×7×7 k-mesh): 41 s on 16 vCPUs (AMD EPYC)."]}}